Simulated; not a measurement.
{"formula": "YPd3B", "space_group": "P4mm", "property": "plasma frequency and Fermi velocity", "method": {"name": "r²SCAN", "program": "The DFT code and BoltzTraP2 26.3.1", "known_error": "In our tests on 28 metals, its plasma frequencies missed the measured ones by 13% in the median and were mostly too high, most of all in the magnets Fe and FeSn, at 1.7 and 2.6 times the measured."}, "notes": ["BoltzTraP2 interpolated the bands from 245 irreducible k-points. The sums over the Fermi surface are at 300 K, without spin–orbit coupling. The plasma frequency is Drude's, unscreened. All electrons are taken to have one mean free path λ, which isn't calculated. Correlations that make electrons heavier are left out."], "values": {"plasma_frequency_eV": 4.19, "rms_fermi_velocity_1e5_m_per_s": 7.34, "resistivity_times_mean_free_path_1e-16_ohm_m2": 21.8, "lowest_plasma_frequency_eV": 4.15, "highest_plasma_frequency_eV": 4.26, "resistivity_times_mean_free_path_along_best_axis_1e-16_ohm_m2": 20.0, "resistivity_times_mean_free_path_along_worst_axis_1e-16_ohm_m2": 22.8}, "structure": {"cell": {"a": 3.985, "c": 4.909}, "sites": [["Y", "1a", 0, 0, 0], ["Pd", "1b", 0.5, 0.5, 0.1082], ["Pd", "2c", 0.5, 0, 0.5075], ["B", "1b", 0.5, 0.5, 0.6834]], "relaxed_in": "r²SCAN", "starting_structure": "a calculated one from the Open Quantum Materials Database"}, "ground_state": {"method": "r²SCAN", "program": "dft", "energy_above_hull_meV_per_atom": 67, "magnetic_order": "none"}, "notes_on_the_results": {"notes": ["The plasma frequency is 4.15 eV in the ab plane and 4.26 along c, with a root mean square of 4.19. On their own k-mesh, these sums have 0.19 states per eV and atom at the Fermi level.", "The resistivity times λ is 22.8 × 10⁻¹⁶ Ω m² in the ab plane and 20.0 along c, with a harmonic mean of 21.8."]}, "run_times": {"this_property": ["r²SCAN single point with band energies, 3 runs (5 atoms, 588 k-points): from 26 s (bands at 100 k-points) to 52 s (bands at 320 k-points) on 4 vCPUs (Intel Xeon), summing to 1.8 min.", "BoltzTraP2, band interpolation and Boltzmann transport, 2 runs (5 atoms, 3 bands): 8 s (100 irreducible k-points) and 8 s (245 irreducible k-points) on 4 vCPUs (Intel Xeon).", "Together these used 8.3 vCPU-minutes."]}}